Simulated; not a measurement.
{"formula": "LaP", "space_group": "Fm-3m", "property": "point defect", "of": {"defect": "N on P's site"}, "method": {"name": "HSE06 supercell at one k-point, with the atoms held where r²SCAN+rVV10 left them after a search in PBEsol, and corrected for its size", "program": "VASP 6.6.1, with our DFT code for the band gap and the permittivities, and pydefect 0.10.1 for the correction", "known_error": "This sort of defect wasn't checked systematically, but donors' levels deeper than 0.1 eV were 0.3 eV from measured ones on average, and anion vacancies' 0.5 eV; those tests had no host whose gap r²SCAN closes."}, "notes": ["VASP then ran HSE06 on one of the defect's structures and on the perfect cell, with the atoms held. Those are the states that were stable in r²SCAN or might become so, and the hybrid hasn't tested any other charge. The valence-band top is the perfect cell's highest level, moved by r²SCAN's step from its k-point to the true top, and the gap of 0.1 eV is HSE06's by our DFT code.", "An electron that might trap itself beside it wasn't sought. Only the nearest neighbours are listed, so longer bonds may be left out."], "caution": "Some of these results are doubtful; see the notes after them.", "values": {"host_band_gap_eV": 0.13, "stable_charges": [0], "transition_levels": []}, "structure": {"cell": {"a": 6.05}, "sites": [["La", "4a", 0, 0, 0], ["P", "4b", 0.5, 0.5, 0.5]], "relaxed_in": "r²SCAN+rVV10", "starting_structure": "a measured one from the Crystallography Open Database"}, "ground_state": {"method": "r²SCAN+rVV10", "program": "our DFT code", "energy_above_hull_meV_per_atom": 0, "magnetic_order": "none"}, "notes_on_the_results": {"notes": ["Charges from +2 to −2 were calculated, in a supercell of 54 atoms whose images lie 12.8 Å apart. There, at one mean-value k-point, away from Γ, VASP relaxed 14 defect structures with PBEsol, and then, with r²SCAN+rVV10, the best at each charge that the defect held. A relaxation stops, often at its first step in the second functional, once it is predicted to gain under 4 meV more in the first or 8 meV in the second, and that gain is counted. One that runs out of steps may have up to 50 meV left. The size correction (after Kumagai and Oba) uses a static permittivity of 58. Across a direct gap of only 0.32 eV that permittivity may be too large, and so the correction too small. It may also be unconverged.", "The defect is neutral at every Fermi level, with no level found in the gap. No positive state was found to be stable in the gap. No negative state was found to be stable in the gap.", "Counting from the valence-band top, the study from r²SCAN+rVV10's energies, in the same gap, has no level in the gap.", "At a charge of 0, it has 6 La at 2.78 to 2.94 Å, where P had 6 La at 3.03 Å.", "Much of the conduction-band bottom lies on La, whose 4f levels r²SCAN+rVV10 misplaces, so the defect's levels are less sure than usual.", "The remaining notes are on the crystal's structure and ground state.", "The ground state's bands, in r²SCAN+rVV10, touch or overlap only slightly, and that functional can close a real gap."]}, "run_times": {"this_property": ["Our DFT code, r²SCAN single point, 2 runs (2 atoms): 4 s (6×6×6 k-mesh) and 7 s (16×16×16 k-mesh) on 4 vCPUs (AMD EPYC).", "Our DFT code, r²SCAN single point with band energies, 4 runs (2 atoms): from 4 s (9×9×9 k-mesh, bands at 3 k-points) to 6 s (9×9×9 k-mesh, bands at 132 k-points) on 4 vCPUs (AMD EPYC), summing to 20 s.", "Our DFT code, HSE06 single point with band energies, 4 runs (2 atoms, 7×7×7 k-mesh): from 13 s (bands at 2 k-points) to 34 s (bands at 6 k-points) on 16 vCPUs (AMD EPYC), summing to 84 s.", "Our DFT code, r²SCAN DFPT Γ-point phonons, permittivity and Born charges with their ground state (2 atoms, 9×9×9 k-mesh, 14×14×14 k-mesh for the density and further k-points of its own for the field's response): 19 s on 4 vCPUs (AMD EPYC).", "pydefect, finite-size charge corrections, 14 runs: 2 to 3 s each on 4 vCPUs, summing to 30 s.", "Its runs, timed or not, include those on the perfect crystal, and the semilocal search for the defect's structures."]}}